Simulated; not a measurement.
{"formula": "PrRhGe3", "space_group": "I4mm", "property": "Seebeck coefficient against doping and temperature", "of": {"carriers": "holes"}, "method": {"name": "Boltzmann equation at a constant relaxation time, on HSE06's bands without spin–orbit coupling, as our own script fitted them to its levels and r²SCAN's", "program": "Our DFT code and BoltzTraP2 26.3.1", "known_error": "In our tests on five undoped semimetals at 300 K, it had the wrong sign in two, and missed the measured coefficients by 8 to 79 μV/K, while it gave another, Fe₂VAl, a false gap of about 1 eV. In later tests with our DFT code on ScAs and WSi₂, whose bands overlap by over 1 eV, it had the right signs, and missed their small coefficients by up to 7 μV/K. Our only test on a doped crystal whose bands overlap by over 0.1 eV in r²SCAN was Cu₃SbSe₄, which is really a semiconductor, and there it missed measured coefficients by up to 370 μV/K. Those tests were with spin–orbit coupling."}, "notes": ["Each mass is that of one parabolic band with as many holes and the same conductivity or Seebeck coefficient. Those are of the holes alone, and count the undoped crystal's own among them.", "The values without an axis are for grains of all orientations side by side.", "While one sign of carrier conducts, the coefficient depends on how the relaxation time changes with energy, and not on its length. The second set of values has scattering in proportion to the density of states, which in doped crystals missed measurements by more, nearly always falling short, and sometimes had the wrong sign. Among undoped semimetals it had the measured sign in CoSi, NbP, NbAs, TaAs and ScAs, but on r²SCAN's bands not in Fe₂VAl.", "Doping only moves the Fermi level in the static crystal's bands, which is crude at 10²¹ per cm³. Phonon drag and polarons are left out, and whether the crystal can be so doped or so heated isn't calculated.", "The remaining notes are on the crystal's structure and ground state.", "Pr is calculated as trivalent, with its 4f electrons held in the core, so their moment and levels are left out. Its PAW file is pslibrary's, regenerated with an added f projector that was set by agreement with VASP."], "caution": "Some of these results are doubtful; see the notes after them.", "values": {"net_doping_per_cm3": [1e+18, 1e+19, 1e+20, 1e+21], "seebeck_coefficient_microvolt_per_K": {"300 K": [0, 0, 0, 1], "600 K": [0, 0, 0, 1], "900 K": [0, 0, 0, 1]}, "seebeck_coefficient_with_scattering_by_density_of_states_microvolt_per_K": {"300 K": [3, 3, 3, 4], "600 K": [1, 1, 1, 3], "900 K": [1, 1, 1, 3]}, "seebeck_coefficient_by_axis_microvolt_per_K": {"a": {"300 K": [-3, -3, -2, -2], "600 K": [-4, -4, -4, -4], "900 K": [-6, -6, -6, -6]}, "c": {"300 K": [5, 5, 5, 5], "600 K": [10, 10, 10, 10], "900 K": [14, 14, 14, 14]}}, "conductivity_over_relaxation_time_1e18_per_ohm_m_s": {"300 K": [390, 390, 390, 390], "600 K": [390, 390, 390, 390], "900 K": [390, 390, 390, 390]}, "conductivity_over_relaxation_time_by_axis_1e18_per_ohm_m_s": {"a": {"300 K": [400, 400, 400, 400], "600 K": [410, 410, 400, 400], "900 K": [410, 410, 410, 400]}, "c": {"300 K": [360, 360, 370, 380], "600 K": [370, 370, 370, 380], "900 K": [370, 370, 370, 380]}}, "undoped_seebeck_coefficient_microvolt_per_K": {"300 K": 0, "600 K": 0, "900 K": 0}, "undoped_seebeck_coefficient_with_scattering_by_density_of_states_microvolt_per_K": {"300 K": 3, "600 K": 1, "900 K": 1}, "undoped_seebeck_coefficient_by_axis_microvolt_per_K": {"a": {"300 K": -3, "600 K": -4, "900 K": -6}, "c": {"300 K": 5, "600 K": 10, "900 K": 14}}, "undoped_conductivity_over_relaxation_time_1e18_per_ohm_m_s": {"300 K": 390, "600 K": 390, "900 K": 390}, "undoped_conductivity_over_relaxation_time_by_axis_1e18_per_ohm_m_s": {"a": {"300 K": 400, "600 K": 410, "900 K": 410}, "c": {"300 K": 360, "600 K": 370, "900 K": 370}}, "undoped_carriers_of_each_sign_per_cm3": {"300 K": 3.4e+21, "600 K": 3.4e+21, "900 K": 3.4e+21}, "fermi_level_below_the_valence_band_top_eV": {"300 K": [1.11, 1.11, 1.12, 1.18], "600 K": [1.11, 1.11, 1.12, 1.18], "900 K": [1.11, 1.11, 1.12, 1.18]}, "conductivity_mass_in_electron_masses": {"300 K": [0.52, 0.52, 0.52, 0.54], "600 K": [0.52, 0.52, 0.52, 0.54], "900 K": [0.53, 0.53, 0.53, 0.54]}, "seebeck_mass_in_electron_masses": {"300 K": [0.9, 0.9, 0.91, 0.96], "600 K": [0.95, 0.95, 0.95, 0.93], "900 K": [0.95, 0.95, 0.94, 0.92]}, "highest_power_factor_over_relaxation_time_1e10_W_per_m_K2_s": {"300 K": 0.015, "600 K": 0.012, "900 K": 0.018}, "doping_at_that_power_factor_per_cm3": {"300 K": 1e+21, "600 K": 1e+21, "900 K": 1e+21}, "seebeck_coefficient_at_that_power_factor_microvolt_per_K": {"300 K": 1, "600 K": 1, "900 K": 1}, "overlap_of_these_bands_eV": 2.32}, "structure": {"cell": {"a": 4.418, "c": 10.046}, "sites": [["Pr", "2a", 0, 0, 0], ["Rh", "2a", 0, 0, 0.3404], ["Ge", "2a", 0, 0, 0.579], ["Ge", "4b", 0, 0.5, 0.2377]], "relaxed_in": "r²SCAN", "starting_structure": "a calculated one from the Materials Project"}, "ground_state": {"method": "r²SCAN", "program": "our DFT code", "energy_above_hull_meV_per_atom": 0, "magnetic_order_without_4f_moments": "none"}, "notes_on_the_results": {"notes": ["The bands are r²SCAN's, corrected by a fit to HSE06's own levels at 60 k-points. Near the edges the fit misses a point that is left out of it by about 6 meV, on average.", "The bands have an overlap of 2.32 eV, against an overlap of 2.04 eV in r²SCAN. A narrow gap or an overlap can change much with the method, and these results with it. The 4f electrons of Pr are held in the core. That leaves out their moments, which would scatter the carriers, and their levels, which may lie in the gap and trap them.", "Within 0.3 eV of their top, the valence bands have maxima at a point near k = (0, 0, 0.75) (2 valleys). Here k is in the reciprocal axes of the conventional cell. Valleys with a barrier of under 15 meV between them count as one.", "These bands leave out spin–orbit coupling, which our DFT code can't give with the PAW files that we made to hold 4f in the core. It would change the coefficient wherever it splits or moves a band's edge.", "BoltzTraP2 interpolated the bands from 769 k-points that symmetry leaves distinct, and misses further points in and around the overlap by about 4 meV.", "If the real crystal has a gap, even HSE06 may leave it too narrow or closed, since the structure was relaxed without one, which can move the bonds that set it.", "The undoped crystal's own electrons and holes change the coefficient by 10 μV/K or more up to 10²⁰ per cm³ at 300 K, up to 10²¹ at 600 K and up to 10²¹ at 900 K, and the second set's often at heavier doping and lower temperature too. Those values hang on the overlap, and on giving electrons and holes the same relaxation time.", "The undoped values hang on the overlap, and the coefficient above all on the assumption that electrons and holes have the same relaxation time.", "The highest power factor is sought among the dopings of 10¹⁷ to 10²¹ per cm³ that give the coefficient the carriers' own sign, and leave the Fermi level within 0.5 eV of the overlap. At 300, 600 and 900 K it is still rising at one of those limits. At 300, 600 and 900 K its coefficient is under 100 μV/K in size, so the carriers' own conduction of heat would leave a poor thermoelectric."]}, "run_times": {"this_property": ["Our DFT code, r²SCAN single point with band energies, 7 runs (5 atoms, 512 k-points): from 8 s (bands at 13 k-points) to 28 s (bands at 260 k-points) on 4 vCPUs (Intel Xeon), summing to 2.1 min.", "Gaussian-process model of a hybrid's correction to the bands, 3 runs: 2 s each on 4 vCPUs (AMD EPYC), summing to 6 s.", "Our DFT code, HSE06 single point with band energies, 2 runs (5 atoms, 75 k-points, light settings): 77 s (bands at 20 k-points) and 1.9 min (bands at 28 k-points) on 16 vCPUs (AMD EPYC).", "BoltzTraP2, band interpolation and Boltzmann transport (5 atoms, 10 bands, 769 irreducible k-points): 43 s on 4 vCPUs (AMD EPYC).", "BoltzTraP2, band interpolation and search for valleys (5 atoms, 10 bands, 769 irreducible k-points): 22 s on 4 vCPUs (AMD EPYC).", "Together these used 64 vCPU-minutes."]}}